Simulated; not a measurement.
{"formula": "C17H19IN2O", "space_group": "P-1", "property": "Bader charges", "method": {"name": "r²SCAN+rVV10, with Bader's analysis of the density", "program": "our DFT code", "known_error": "In our tests on over 100 crystals, our DFT code's and VASP's mean charges of an element differed by 0.01 e in the median, and by about 0.3 e at most, in perchlorates, where our DFT code's match a calculation with all the electrons."}, "notes": ["Sites are numbered by element in the order of the structure's list, and are given only where an element's atoms differ by 0.05 e or more.", "A Bader charge is not an oxidation state: in a salt it's usually smaller, and in an alloy it also counts how the atoms share the space.", "Our own script averages the atoms' charges, and gives any maximum of the density on a bond between two like atoms of a non-metal or metalloid to those atoms.", "The values leave out spin–orbit coupling.", "The remaining notes are on the crystal's structure and ground state.", "In a crystal of molecules, the gap in r²SCAN+rVV10 was typically 35 to 45% narrower than by G₀W₀ in our tests."], "values": {"mean_charges_e": {"C": 0.16, "H": 0.05, "O": -1.21, "N": -1.24, "I": 0.11}, "charges_of_unlike_sites_e": {"C1": 0.33, "C2": -0.03, "C3": -0.02, "C4": -0.04, "C5": 0.96, "C6": -0.02, "C7": -0.04, "C8": 0.47, "C9": -0.06, "C10": 0.0, "C11": -0.06, "C12": -0.27, "C13": 0.32, "C14": -0.04, "C15": 0.49, "C16": 0.33, "C17": 0.35, "H1": 0.03, "H2": 0.07, "H3": 0.03, "H4": 0.04, "H5": 0.06, "H6": 0.06, "H7": 0.08, "H8": 0.03, "H9": 0.06, "H10": 0.03, "H11": 0.08, "H12": 0.03, "H13": 0.05, "H14": 0.07, "H15": 0.04, "H16": 0.04, "H17": 0.04, "H18": 0.03, "H19": 0.02, "N1": -1.19, "N2": -1.28}, "mean_basin_volumes_Å3": {"C": 9.8, "H": 6.4, "O": 18.2, "N": 11.2, "I": 46.1}}, "structure": {"cell": {"a": 9.411, "b": 9.546, "c": 10.085, "alpha": 70.12, "beta": 68.41, "gamma": 67.83}, "sites": [["C", "2i", 0.0406, 0.3214, 0.4271], ["C", "2i", 0.0454, 0.1232, 0.2718], ["C", "2i", 0.059, 0.0087, 0.209], ["C", "2i", 0.075, 0.7098, 0.1378], ["C", "2i", 0.0701, 0.1638, 0.8247], ["C", "2i", 0.0701, 0.0476, 0.7577], ["C", "2i", 0.0832, 0.6275, 0.0419], ["C", "2i", 0.0956, 0.8153, 0.6263], ["C", "2i", 0.1999, 0.6549, 0.2041], ["C", "2i", 0.2107, -0.0108, 0.6553], ["C", "2i", 0.2056, 0.4956, 0.0156], ["C", "2i", 0.222, 0.8797, 0.5886], ["C", "2i", 0.2285, 0.5526, 0.5872], ["C", "2i", 0.3211, 0.5199, 0.1827], ["C", "2i", 0.3248, 0.4334, 0.0912], ["C", "2i", 0.4489, 0.7729, 0.8375], ["C", "2i", 0.4451, 0.2163, 0.9737], ["H", "2i", 0.0178, 0.3779, 0.5135], ["H", "2i", -0.0097, 0.671, 0.9869], ["H", "2i", 0.0855, 0.3956, 0.3213], ["H", "2i", 0.1312, 0.2103, 0.4443], ["H", "2i", 0.1451, 0.1697, 0.239], ["H", "2i", 0.1685, 0.9687, 0.1276], ["H", "2i", 0.1984, 0.7147, 0.2791], ["H", "2i", 0.1809, 0.4744, 0.6895], ["H", "2i", 0.2081, 0.4371, 0.9394], ["H", "2i", 0.2633, 0.4971, 0.4969], ["H", "2i", 0.309, 0.037, 0.6248], ["H", "2i", 0.3344, 0.5671, 0.5944], ["H", "2i", 0.3368, 0.1837, -0.0018], ["H", "2i", 0.3789, 0.8885, 0.8552], ["H", "2i", 0.3676, 0.7027, 0.8694], ["H", "2i", 0.4129, 0.4787, 0.2387], ["H", "2i", 0.4541, 0.8882, 0.025], ["H", "2i", 0.4643, 0.2904, 0.8625], ["H", "2i", 0.4909, 0.2158, 0.2799], ["O", "2i", 0.1963, 0.1557, 0.8437], ["N", "2i", 0.1073, 0.7022, 0.562], ["N", "2i", 0.4352, 0.2945, 0.0786], ["I", "2i", 0.4275, 0.833, 0.4122]], "relaxed_in": "r²SCAN+rVV10", "starting_structure": "a measured one from the Crystallography Open Database"}, "ground_state": {"method": "r²SCAN+rVV10", "program": "our DFT code", "energy_above_hull_meV_per_atom": 206, "magnetic_order": "none"}, "run_times": {"this_property": ["Our DFT code, r²SCAN+rVV10 single point with Bader charges (80 atoms, 60 k-points): 91 s on 16 vCPUs (Intel Xeon)."]}}